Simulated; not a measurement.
{"formula": "Fe3Co4Si", "space_group": "I4/mmm", "property": "surface energy and work function", "of": {"face": "(0 0 1)", "terminations": ["FeSi, with 2 Co at 1.40 Å beneath it as cut", "2 Co, with 2 Fe at 1.41 Å beneath it as cut"]}, "method": {"name": "r²SCAN on a slab", "program": "dft", "known_error": "In our r²SCAN tests on four faces of Fe and Ni, work functions were 0.25 to 1.0 eV too low, and Fe's mean surface energy matched measurement; other magnets' are untested."}, "notes": ["The slab was started in the crystal's magnetic order, and no other was tried at the face.", "The surface stress is rough: in our test on one face of a metal, it went from 0.8 to 1.9 N/m with the mesh and the thickness.", "The moments are sizes, for each element's outermost atoms, however deep those lie. Each is within a sphere whose radius is about 0.4 of its atom's shortest bond, so a change in that bond at the face changes the value by that alone.", "The slab's two sides differ, so its energy and stress are their means, and any pair of numbers is in the order of the terminations.", "The slab is bare and stoichiometric. A learned potential (PET-OMat) chose its cut and starting positions, from which r²SCAN relaxed it, with its middle held. A reconstruction may have been missed, and no other thickness was tried.", "The remaining notes are on the crystal's structure and ground state.", "r²SCAN puts the magnetic metals Cr, Fe and Co too low in energy beside many of their compounds, so one that has been made can seem unstable, most of all where that element is among its competing phases.", "r²SCAN can give a metal moments that are too large, or that the real one lacks, and can choose the wrong order."], "structure": {"cell": {"a": 3.995, "c": 11.263}, "sites": [["Fe", "2a", 0, 0, 0], ["Fe", "4e", 0, 0, 0.2525], ["Co", "8g", 0, 0.5, 0.1244], ["Si", "2b", 0, 0, 0.5]], "relaxed_in": "r²SCAN", "starting_structure": "a calculated one from the Alexandria database", "slab": {"atoms": 16, "thickness_A": 11.3, "surface_cell": {"a": 3.99, "b": 3.99, "gamma": 90.0}}}, "values": {"mean_surface_energy_J_per_m2": 2.77, "work_function_eV": [4.16, 4.08], "mean_tensile_surface_stress_averaged_over_directions_N_per_m": 3.0, "outer_atoms_move_out_from_slab_middle_A": [{"Fe": -0.02, "Si": -0.05}, {"Co": -0.07}], "moment_within_spheres_of_topmost_atoms_μB": [{"Fe": 3.22, "Co": 1.81}, {"Fe": 2.94, "Co": 1.97}], "their_moment_within_spheres_in_the_crystal_μB": [{"Fe": 3.07, "Co": 1.76}, {"Fe": 3.13, "Co": 1.76}]}, "ground_state": {"method": "r²SCAN", "program": "dft", "energy_above_hull_meV_per_atom": 13, "magnetic_order": "ferromagnetic"}, "notes_on_the_results": {"notes": ["The cut breaks 25.1 Co–Si (2.44 Å), 25.1 Fe–Co (2.44 Å), 12.5 Co–Co (2.80 Å), 6.3 Fe–Fe (2.84 Å) and 6.3 Fe–Si (2.79 Å) bonds per nm², for the two new faces together.", "Another cut of this face gives 2.89 J/m²."]}, "run_times": {"this_property": ["The learned potential PET-OMat, first guess at the structure, which DFT may not use (8 atoms): 12 s on 4 vCPUs (AMD EPYC).", "The learned potential PET-OMat, screening and relaxations of candidate slabs, 3 runs (at most 96 atoms): from 30 s (1 face) to 2.5 min (14 faces) on 16 vCPUs (AMD EPYC), summing to 3.5 min.", "r²SCAN relaxation in a fixed cell (48 atoms, 49 k-points, spin-polarised, cell with vacuum, 4 steps): 2.7 min on 16 vCPUs (AMD EPYC).", "r²SCAN single point, 2 runs (spin-polarised): 1.9 min (8 atoms, 3,300 k-points) and 4.2 min (48 atoms, 100 k-points, cell with vacuum) on 16 vCPUs (Intel Xeon).", "r²SCAN single point (8 atoms, 3,528 k-points, spin-polarised): 1.8 min on 4 vCPUs (AMD EPYC 9R45).", "r²SCAN relaxation in a fixed cell, 5 runs (spin-polarised, cell with vacuum): from 32 s (16 atoms, 100 k-points, 5 steps) to 7.2 min (48 atoms, 40 k-points, 5 steps) on 16 vCPUs, summing to 16 min.", "r²SCAN single point, 8 runs (spin-polarised): from 50 s (16 atoms, 196 k-points, cell with vacuum) to 8.7 min (48 atoms, 70 k-points, cell with vacuum) on 16 vCPUs (Intel Xeon), summing to 24 min.", "Together these used 14 vCPU-hours.", "These runs were for 6 cuts of its faces together."]}}